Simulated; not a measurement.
{"formula": "Ce3FeInS7", "space_group": "P6_3", "property": "magnetic ground state among collinear orders", "method": {"name": "r²SCAN", "program": "dft", "known_error": "On compounds of Ce, Yb and the actinides in our tests, it told rightly whether a magnet has a net moment or is an antiferromagnet in 29 of 41, and gave moments to 30 of 43 that have no magnetic order."}, "notes": ["The moments are spins alone, and a site's is that within a sphere whose radius is about 0.4 of its atom's shortest bond.", "r²SCAN leaves the 4f electron of trivalent Ce at the Fermi level, which can make an insulator a metal. A partly filled 4f shell has several states in r²SCAN, and a calculation can end in one that is up to 0.1 eV per atom above the lowest.", "Beside the open 4f shell of trivalent Ce, Eu or Yb, the gap in r²SCAN usually opens at the 4f levels, and was 4 to 8 times too narrow in our tests on five oxides.", "The moment on Ce is the spin alone, without the orbital moment, which opposes the spin and is usually larger."], "caution": "Some of these results are doubtful; see the notes after them.", "structure": {"cell": {"a": 10.053, "c": 6.337}, "sites": [["Ce", "6c", 0.1499, 0.3733, 0], ["Fe", "2a", 0, 0, 0.3177], ["In", "2b", "1/3", "2/3", 0.4296], ["S", "2b", "1/3", "2/3", 0.8092], ["S", "6c", 0.081, 0.5671, 0.2602], ["S", "6c", 0.0962, 0.2287, 0.5794]], "relaxed_in": "r²SCAN", "starting_structure": "a measured one from the Crystallography Open Database"}, "values": {"magnetic_order": "ferrimagnetic", "kind_of_order_is_decided_in_this_method": false, "net_moment_μB_per_formula_unit": 2.0, "magnetisation_T": 0.084, "site_moments_μB": {"Ce": [0.98, -0.98], "Fe": [3.37, -3.37]}, "list_of_orders": [{"order": "spins opposed in all of the Fe–Fe pairs at 3.20 Å, none of the Ce–Ce pairs at 4.46 Å and all at 4.58 Å", "energy_meV_per_magnetic_atom": -54}, {"order": "spins opposed in all of the Fe–Fe pairs at 3.20 Å, 1/3 of the Ce–Ce pairs at 4.46 Å and 2/3 at 4.58 Å", "energy_meV_per_magnetic_atom": -53}, {"order": "the ground state's order (spins opposed in all of the Fe–Fe pairs at 3.20 Å, 1/3 of the Ce–Ce pairs at 4.46 Å and 1/3 at 4.58 Å)", "energy_meV_per_magnetic_atom": -51}, {"order": "Ce opposed to Fe", "energy_meV_per_magnetic_atom": -31}, {"order": "parallel spins", "energy_meV_per_magnetic_atom": 0}]}, "ground_state": {"method": "r²SCAN", "program": "dft", "energy_above_hull_meV_per_atom": 20}, "notes_on_the_results": {"notes": ["By their coarse meshes of k-points, the list's energies can be several meV off.", "One compound that might be among its lowest competing phases, Ce₃InS₆ (structure by analogy, space group Pnnm, with 40 atoms in its primitive cell), went uncalculated, so the energy above the hull may be too low.", "The magnetic order is undecided, since the runs disagree on how the lowest states rank. One of them has opposed spins and no net moment, and the values are for another. Fe spins are opposed in all of the Fe–Fe pairs at 3.17 Å. Ce spins are opposed in 1/3 of the Ce–Ce pairs at 4.47 Å and in 1/3 at 4.55 Å.", "This is the lowest state found from 33 collinear starts. The list's distances and energies, per Ce or Fe atom, are from rougher runs with fewer k-points, on the structure relaxed from parallel spins. With the two compared states relaxed and with the full k-points, this state lies 49 meV per Ce or Fe atom below parallel spins. The order that is lowest in the list was relaxed too, and ended clearly higher. The list leaves out further states, from −51 up. In the list, the states at −31 and 0 are metals.", "The starting structure's symmetry leaves electrons in a partly filled degenerate level, which this order's lower symmetry splits. Parallel spins weren't found with it split alike, so the difference between the two isn't a coupling of spins alone.", "In its magnetic order, a distortion strains the crystal by up to 0.4% and shifts atoms by up to 0.04 Å, which is averaged out in the structure that is given. Before that averaging, half of Fe has 6 S at 2.48 to 2.63 Å and half has 6 S at 2.48 to 2.62 Å."]}}